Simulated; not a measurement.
{"formula": "Ti5NbSb2", "space_group": "P-4m2", "property": "surface energy and work function", "of": {"face": "(1 0 0)", "terminations": ["Ti, with TiNbSb at 1.30 Å beneath it as cut", "Ti2Sb, with Ti at 1.32 Å beneath it as cut"]}, "method": {"name": "r²SCAN on a slab", "program": "dft", "known_error": "In our r²SCAN tests on four faces of Fe and Ni, work functions were 0.25 to 1.0 eV too low, and Fe's mean surface energy matched measurement; other magnets' are untested."}, "notes": ["The slab was started in the crystal's magnetic order, and no other was tried at the face.", "The surface stress is rough: in our test on one face of a metal, it went from 0.8 to 1.9 N/m with the mesh and the thickness.", "The moments are sizes, for each element's outermost atoms, however deep those lie. Each is within a sphere whose radius is about 0.4 of its atom's shortest bond, so a change in that bond at the face changes the value by that alone.", "The cut breaks 25.6 Ti–Ti (2.65 to 3.29 Å), 18.3 Ti–Sb (2.91 to 2.94 Å), 7.3 Ti–Nb (3.18 Å) and 3.7 Nb–Sb (2.94 Å) bonds per nm², for the two new faces together.", "The slab's two sides differ, so its energy and stress are their means, and any pair of numbers is in the order of the terminations.", "The slab is bare and stoichiometric. A learned potential (PET-OMat) chose its cut and starting positions, from which r²SCAN relaxed it, with its middle held. A reconstruction may have been missed, and no other thickness was tried.", "The values leave out spin–orbit coupling.", "The remaining notes are on the crystal's structure and ground state.", "r²SCAN can give a metal moments that are too large, or that the real one lacks, and can choose the wrong order."], "values": {"mean_surface_energy_J_per_m2": 1.71, "work_function_eV": [3.3, 3.82], "mean_tensile_surface_stress_averaged_over_directions_N_per_m": 1.6, "outer_atoms_move_out_from_slab_middle_A": [{"Ti": -0.08}, {"Ti": -0.19, "Sb": 0.1}], "moment_within_spheres_of_topmost_atoms_μB": [{"Ti": 1.2}, {"Ti": 0.63}], "their_moment_within_spheres_in_the_crystal_μB": [{"Ti": 0.65}, {"Ti": 0.65}]}, "structure": {"cell": {"a": 5.242, "c": 5.225}, "sites": [["Ti", "1a", 0, 0, 0], ["Ti", "4k", 0.2476, 0.5, 0.2591], ["Nb", "1d", 0, 0, 0.5], ["Sb", "2g", 0, 0.5, 0.7568]], "relaxed_in": "r²SCAN", "starting_structure": "a calculated one from the Open Quantum Materials Database", "slab": {"atoms": 16, "thickness_A": 10.5, "surface_cell": {"a": 5.22, "b": 5.24, "gamma": 90.0}}}, "ground_state": {"method": "r²SCAN", "program": "dft", "energy_above_hull_meV_per_atom": 0, "magnetic_order": "ferromagnetic"}, "notes_on_the_results": {"notes": ["Another cut of this face gives 1.72 J/m², as the mean of its two sides."]}, "run_times": {"this_property": ["The learned potential PET-OMat, first guess at the structure, which DFT may not use (8 atoms): 10 s on 4 vCPUs (AMD EPYC).", "The learned potential PET-OMat, screening and relaxations of candidate slabs, 3 runs (at most 96 atoms): from 41 s (1 face) to 3.2 min (12 faces) on 16 vCPUs (AMD EPYC), summing to 4.7 min.", "r²SCAN relaxation in a fixed cell, 7 runs (spin-polarised, cell with vacuum): from 95 s (16 atoms, 49 k-points, 5 steps) to 12 min (48 atoms, 21 k-points, 5 steps) on 16 vCPUs, summing to 33 min.", "r²SCAN single point, 13 runs (spin-polarised): from 36 s (8 atoms, 1,573 k-points) to 9.1 min (32 atoms, 64 k-points, cell with vacuum) on 16 vCPUs, summing to 43 min.", "Together these used 22 vCPU-hours.", "These runs were for 7 cuts of its faces together."]}}